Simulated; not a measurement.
{"formula": "CuAu4Ge", "space_group": "C2/m", "property": "optical response and colour of a metal", "method": {"name": "r²SCAN", "program": "dft", "known_error": "In our tests on 21 metals, its reflectance near 633 nm missed the measured one by 4 percentage points in the median, but by 19 to 28 in copper, TiN and AuAl₂, and in an earlier test by 38 in VN."}, "notes": ["The spectrum is that of independent particles, without local fields or spin–orbit coupling. The free electrons' damping isn't calculated, but taken as 0.1 eV. The transitions between bands are smeared by 0.1 eV, and their lifetimes, which would smooth peaks and dips, are left out.", "A reflectance is a flat surface's at normal incidence, and the colour is that of its mirror reflection in daylight. They and ε are means over polarisations. The film is free-standing and has that mean ε, and the sunlight is AM1.5G. The sphere is far smaller than the wavelength, and a value for a range is a mean over photon energy.", "r²SCAN puts the filled d bands of Au too high, so any transitions from them begin too low, in a true metal by some tenths of an eV.", "The lowest plasmon is taken as the first energy at which ε₁ rises through zero with an ε₂ under 2, or under 5 if that zero is sharp."], "structure": {"cell": {"a": 7.911, "b": 4.565, "c": 5.826, "beta": 91.93}, "sites": [["Cu", "2a", 0, 0, 0], ["Au", "4i", 0.1708, 0, 0.6118], ["Au", "4i", 0.3348, 0, 0.086], ["Ge", "2d", 0, 0.5, 0.5]], "relaxed_in": "r²SCAN", "starting_structure": "a calculated one from the Alexandria database"}, "values": {"unscreened_plasma_energy_of_free_electrons_eV": 6.11, "least_unscreened_plasma_energy_over_polarisations_eV": 4.47, "polarisation_of_plasmon_and_onset": "in the direction in which the crystal conducts best", "lowest_plasmon_eV": null, "interband_onset_eV": null, "reflectance_percent": {"450 nm": 62, "550 nm": 65, "633 nm": 67, "650 nm": 68}, "permittivity_at_633_nm": {"ε1": -12, "ε2": 20}, "interband_ε2": {"0.5 eV": 37, "0.75 eV": 45, "1 eV": 37, "1.25 eV": 42, "1.5 eV": 30, "2 eV": 19, "3 eV": 9.8, "5 eV": 5.6}, "plasmonic_quality_−ε1/ε2_at_633_nm": 0.59, "colour_CIELAB": {"L*": 84, "a*": 1, "b*": 3, "C*": 3}, "sunlight_absorbed_by_an_opaque_piece_percent": 31, "daylight_through_a_10_nm_film_percent": 23, "width_of_hyperbolic_range_eV": 0.0, "absorption_of_a_small_sphere_in_water_um2_per_um3": {"400 to 700 nm": 17, "700 to 1350 nm": 3.3}, "mean_interband_ε2_from_800_to_2500_nm": 39}, "ground_state": {"method": "r²SCAN", "program": "dft", "energy_above_hull_meV_per_atom": 103, "magnetic_order": "none"}, "notes_on_the_results": {"notes": ["The free electrons' plasma energy is 6.11 eV (6.9 along b, 6.7 at 19° from a and 4.5 at 17° from c). The plasmon is given for light polarised in the direction in which the crystal conducts best. That polarisation's ε₁ first rises through zero at 10.31 eV, but with an ε₂ of 2.0 that is too damped to count as a plasmon. With such a loss a zero counts only if its width is under a fifth of its energy, and this one's width is 9.68 eV. That polarisation has no plasmon up to 22 eV.", "Up to 8 eV, the mean ε₂ of the transitions between bands has a local peak of 46 at 0.7 eV. For light polarised in the direction in which the crystal conducts best, the ε₂ of the transitions between bands is already over 1 at 0.3 eV, the lowest energy that is looked at, so no onset is given.", "At 633 nm, depending on the polarisation, the reflectance runs from 65 to 70%, a contrast of 5 points.", "The absorption of a small sphere of it in water has no strong, clear peak between 0.5 and 5 eV, but rises to 87 μm² per μm³ by 5 eV. The sphere's plasmon needs ε₁ near −3.5 and a small ε₂.", "From 0.71 eV to 1.41 eV, ε₁ is negative for one polarisation and positive for another. But to count as hyperbolic it has to be larger in size than ε₂ in both, and no such range is 0.05 eV wide. Within that stretch it comes nearest at 1.04 eV, where ε is −38 + 40i along b and 23 + 35i at 4° from c."]}, "run_times": {"this_property": ["r²SCAN single point with independent-particle optics (6 atoms, 600 k-points, 88 bands, k·p interpolation between the k-points): 4.0 min on 4 vCPUs (Intel Xeon)."]}}